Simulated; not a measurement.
{"formula": "Mg7In5", "space_group": "C2/m", "property": "relaxed structure and formation energy", "method": {"name": "r²SCAN", "program": "dft", "known_error": "On alloys and other crystals with few anions or none in our tests, it missed measured formation enthalpies by 0.05 eV per atom and volumes by 1.5% on average. Its competing phases and elements may have used any of our builds. Put on one zero, their energies agreed within 0.13 meV per atom in nine of ten, but about one magnetic run in fifty ended in another state."}, "notes": ["A learned potential took the relaxation's first steps, and DFT finished it. No distortion of lower symmetry was looked for, except any that an order of spins or orbitals brings, so the crystal may be unstable against one.", "The hull is built from a list of measured and predicted phases of these elements, in the same method. Most of those were relaxed by a learned potential and then loosely by DFT, which in a few left the potential's cell as it was.", "The states at the Fermi level are averaged over about 0.1 eV.", "A label such as Mg1 counts that element's sites, in the structure's order.", "The formation energy is relative to hcp Mg and tetragonal In.", "Our list of phases has no other structure of this formula, so none was compared."], "structure": {"cell": {"a": 15.827, "b": 3.357, "c": 11.834, "beta": 118.24}, "sites": [["Mg", "2a", 0, 0, 0], ["Mg", "4i", 0.1455, 0, 0.7522], ["Mg", "4i", 0.1664, 0, 0.5038], ["Mg", "4i", 0.4729, 0, 0.7469], ["In", "2d", 0, 0.5, 0.5], ["In", "4i", 0.191, 0, 0.2576], ["In", "4i", 0.3383, 0, 0.0088]], "relaxed_in": "r²SCAN", "before_relaxation": {"source": "a calculated one from the Alexandria database", "space_group": "C2/m", "cell": {"a": 16.195, "b": 3.35, "c": 12.228, "beta": 120.83}, "sites": [["Mg", "2a", 0, 0, 0], ["Mg", "4i", 0.1437, 0, 0.7519], ["Mg", "4i", 0.1672, 0, 0.5027], ["Mg", "4i", 0.4718, 0, 0.7467], ["In", "2d", 0, 0.5, 0.5], ["In", "4i", 0.1919, 0, 0.2574], ["In", "4i", 0.3383, 0, 0.0083]]}}, "values": {"formation_energy_eV_per_atom": -0.086, "energy_above_hull_meV_per_atom": 46, "cohesive_energy_eV_per_atom": 2.08, "band_gap_eV": 0.0, "states_at_fermi_level_per_eV_per_atom": 0.38, "unenhanced_sommerfeld_coefficient_mJ_per_K2_per_mol_of_atoms": 0.9, "density_g_per_cm3": 4.46, "volume_Å3_per_atom": 23.08, "magnetic_order": "none", "dimensions_of_bonding": 3, "is_polar": false, "nearest_neighbours_Å": {"Mg–In": 3.02, "Mg–Mg": 3.11}, "neighbours": {"Mg1": "6 In (4 at 3.10 and 2 at 3.12 Å) and 6 Mg (4 at 3.28 and 2 at 3.36 Å) [cuboctahedron]", "Mg2": "5 Mg (1 at 3.11, 2 at 3.18 and 2 at 3.36 Å) and 7 In at 3.12 to 3.24 Å [anticuboctahedron]", "Mg3": "5 In (2 at 3.11, 1 at 3.12 and 2 at 3.14 Å) and 7 Mg at 3.11 to 3.36 Å [cuboctahedron]", "Mg4": "4 In (1 at 3.02, 2 at 3.07 and 1 at 3.15 Å) and 8 Mg at 3.18 to 3.36 Å [anticuboctahedron]", "In1": "10 Mg (4 at 3.11, 2 at 3.15 and 4 at 3.24 Å) and 2 In at 3.36 Å [cuboctahedron]", "In2": "8 Mg at 3.07 to 3.14 Å and 4 In (2 at 3.36 and 2 at 3.40 Å) [anticuboctahedron]", "In3": "6 Mg at 3.02 to 3.19 Å and 6 In (2 at 3.18, 2 at 3.36 and 2 at 3.40 Å) [cuboctahedron]"}, "lowest_mixture_of_other_formulas": [{"formula": "MgIn", "space_group": "P4/mmm", "share_of_atoms": 0.5, "formation_energy_eV_per_atom": -0.136, "structure_is_from": "the Materials Project"}, {"formula": "Mg2In", "space_group": "P-62m", "share_of_atoms": 0.5, "formation_energy_eV_per_atom": -0.13, "structure_is_from": "the Materials Project"}], "energy_above_that_mixture_meV_per_atom": 46}, "notes_on_the_results": {"notes": ["The relaxed crystal is itself among the listed phases, one from Alexandria.", "No moments survive from a start with parallel spins."]}, "run_times": {"relaxation_and_ground_state": ["The learned potential PET-MAD, first guess at the structure, which DFT may not use (12 atoms): 10 s on 4 vCPUs (Intel Xeon).", "r²SCAN single point, 3 runs (12 atoms): from 10 s (135 k-points, light settings) to 37 s (400 k-points) on 4 vCPUs (Intel Xeon 6975P-C), summing to 75 s.", "r²SCAN single point (12 atoms, 135 k-points, spin-polarised, light settings): 9 s on 16 vCPUs (Intel Xeon 6975P-C).", "r²SCAN relaxation (12 atoms, 144 k-points, 7 steps): 2.3 min on 4 vCPUs (AMD EPYC 7R43).", "r²SCAN relaxation (12 atoms, 400 k-points, 6 steps): 4 s on one H100 GPU.", "r²SCAN single point with band energies (12 atoms, 225 k-points, bands at 241 k-points): 9 s on 16 vCPUs (AMD EPYC).", "Together these used 20 vCPU-minutes and 4 s of an H100."]}}